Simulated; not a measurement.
{"formula": "C2H6MgO6", "space_group": "P2_1/c", "property": "relaxed structure and formation energy", "method": {"name": "r²SCAN+rVV10", "program": "dft", "known_error": "On molecular and organic crystals with hydrogen in our tests, none with a Hubbard U, it put 14 formation energies 0.1 eV per atom below their measured enthalpies, and made volumes 5% too small, on average. Its competing phases and elements may have used any of our builds. Put on one zero, their energies agreed within 0.13 meV per atom in nine of ten, but about one magnetic run in fifty ended in another state."}, "notes": ["A learned potential took the relaxation's first steps, and DFT finished it. No distortion of lower symmetry was looked for, except any that an order of spins or orbitals brings, so the crystal may be unstable against one.", "The hull is built from a list of measured and predicted phases of these elements, in the same method. Most of those were relaxed by a learned potential and then loosely by DFT, which in a few left the potential's cell as it was.", "The formation energy leaves out zero-point energy, which matters with so much hydrogen.", "An organic compound can lie far above the hull and still keep, since its bonds change only over high barriers.", "The groups are judged by their atoms' distances, and leave out bonds to metals.", "A label such as Mg1 counts that element's sites, in the structure's order.", "The formation energy is relative to hcp Mg, H₂ molecules, graphite and O₂ molecules.", "Another structure of this formula may hold other molecules, as an isomer does, and then isn't a form of the same compound.", "The gap in r²SCAN+rVV10 is typically 20 to 30% too narrow, by our tests."], "structure": {"cell": {"a": 8.512, "b": 6.947, "c": 9.375, "beta": 98.28}, "sites": [["Mg", "2a", 0, 0, 0], ["Mg", "2d", 0.5, 0, 0.5], ["H", "4e", 0.0376, 0.1544, 0.275], ["H", "4e", 0.165, 0.0385, 0.622], ["H", "4e", 0.2057, 0.1036, 0.2348], ["H", "4e", 0.2638, 0.6188, 0.4506], ["H", "4e", 0.2947, 0.1015, 0.9865], ["H", "4e", 0.3997, 0.7361, 0.7402], ["C", "4e", 0.1683, 0.6024, 0.0687], ["C", "4e", 0.4815, 0.209, 0.2178], ["O", "4e", 0.0584, 0.7193, 0.0813], ["O", "4e", 0.0935, 0.116, 0.1948], ["O", "4e", 0.2206, 0.0116, 0.9309], ["O", "4e", 0.2829, 0.6368, 0.0005], ["O", "4e", 0.413, 0.1032, 0.298], ["O", "4e", 0.4228, 0.2423, 0.5921]], "relaxed_in": "r²SCAN+rVV10", "before_relaxation": {"source": "a calculated one from the Materials Project", "space_group": "P2_1/c", "cell": {"a": 8.725, "b": 7.204, "c": 9.459, "beta": 98.06}, "sites": [["Mg", "2a", 0, 0, 0], ["Mg", "2d", 0.5, 0, 0.5], ["H", "4e", 0.0319, 0.1524, 0.2773], ["H", "4e", 0.1701, 0.0252, 0.6131], ["H", "4e", 0.1981, 0.1014, 0.2369], ["H", "4e", 0.2665, 0.6063, 0.4547], ["H", "4e", 0.2914, 0.1096, 0.9924], ["H", "4e", 0.4268, 0.7076, 0.7243], ["C", "4e", 0.1745, 0.6151, 0.0659], ["C", "4e", 0.4652, 0.2251, 0.2262], ["O", "4e", 0.0634, 0.7244, 0.0792], ["O", "4e", 0.0868, 0.1092, 0.1982], ["O", "4e", 0.2208, 0.0196, 0.9365], ["O", "4e", 0.2912, 0.6547, 0.0039], ["O", "4e", 0.4022, 0.1075, 0.2996], ["O", "4e", 0.4123, 0.2283, 0.5989]]}}, "values": {"formation_energy_eV_per_atom": -1.317, "energy_above_hull_meV_per_atom": 77, "cohesive_energy_eV_per_atom": 4.54, "band_gap_eV": 5.53, "gap_is_direct": false, "least_direct_gap_eV": 5.54, "density_g_per_cm3": 1.82, "volume_Å3_per_atom": 9.14, "magnetic_order": "none", "covalent_groups_of_non_metals_per_formula_unit": {"H2O": 2, "CHO2": 2}, "dimensions_of_bonding": 3, "is_polar": false, "nearest_neighbours_Å": {"H–O": 0.98, "H–C": 1.1, "C–O": 1.25, "Mg–O": 2.04}, "neighbours": {"Mg1 and Mg2": "6 O at 2.04 to 2.13 Å [MgO₆ octahedron]", "H1 and H5": "1 O at 0.98 Å, facing 1 O at 1.73 to 1.74 Å (O–H···O 177 to 179°)", "H2 and H6": "1 C at 1.10 Å", "H3 and H4": "1 O at 0.98 to 0.99 Å, facing 1 O at 1.76 to 1.78 Å (O–H···O 162 to 174°)", "C1 and C2": "1 H at 1.10 Å and 2 O at 1.25 to 1.26 Å (O–C–O 124°)", "O1, O4, O5 and O6": "1 C at 1.25 to 1.26 Å and 1 Mg at 2.04 to 2.13 Å", "O2 and O3": "2 H at 0.98 to 0.99 Å (106 to 107° apart) and 1 Mg at 2.05 to 2.07 Å"}, "lowest_mixture_of_other_formulas": [{"formula": "H2O", "space_group": "R-3", "share_of_atoms": 0.6, "formation_energy_eV_per_atom": -1.067, "structure_is_from": "the Materials Project"}, {"formula": "MgCO3", "space_group": "R-3c", "share_of_atoms": 0.333, "formation_energy_eV_per_atom": -2.26, "structure_is_from": "the Materials Project"}, {"formula": "C", "share_of_atoms": 0.067}], "energy_above_that_mixture_meV_per_atom": 77}, "notes_on_the_results": {"notes": ["Another structure of this formula, one from the Materials Project in space group Pbca, lies 1 meV per atom below the crystal, which counts as a tie, and its volume is about 5% smaller.", "The relaxed crystal is itself among the listed phases, one from the Materials Project, and the Materials Project or the COD lists a sample in its space group.", "No moments survive from a start with parallel spins.", "The band gap is indirect, from the zone-boundary point k = (0.5, 0.5, 0) to the zone-boundary point k = (0, 0.5, 0). The least direct gap lies at a point near k = (0.07, 0.47, −0.01). Here k is in the reciprocal axes of the conventional cell."]}, "run_times": {"relaxation_and_ground_state": ["The learned potential PET-MAD, first guess at the structure, which DFT may not use (60 atoms): 25 s on 4 vCPUs (Intel Xeon).", "r²SCAN+rVV10 single point (60 atoms, 16 k-points, spin-polarised): 15 s on 16 vCPUs (AMD EPYC).", "r²SCAN+rVV10 relaxation (60 atoms, 16 k-points, 9 steps): 26 s on 16 vCPUs (AMD EPYC).", "r²SCAN+rVV10 single point (60 atoms, 72 k-points): 17 s on 16 vCPUs (AMD EPYC).", "r²SCAN+rVV10 single point with band energies, 3 runs (60 atoms, 24 k-points): from 13 s (bands at 19 k-points) to 20 s (bands at 49 k-points) on 16 vCPUs (AMD EPYC), summing to 47 s.", "Together these used 30 vCPU-minutes."]}}